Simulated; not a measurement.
{"formula": "Li3NbO4", "space_group": "I-43m", "property": "lattice thermal conductivity", "of": {"temperature_K": 600}, "method": {"name": "the phonons' Boltzmann equation with three-phonon, four-phonon and isotope scattering, and wave-like tunnelling between branches, on forces from r²SCAN", "program": "The DFT code, phono3py 4.13 and FourPhonon 1.3, with our own scripts for the force constants", "known_error": "In our tests near 300 K, some in PBEsol, crystals that were too anharmonic for this method or had imaginary modes came out at 0.3 to 4 times the measured value."}, "notes": ["Wavevectors q are in the reciprocal axes of the conventional cell.", "The remaining notes are on the crystal's structure and ground state.", "In a wide-gap oxide of Ti, V, Nb, Ta, Mo or W, the gap in r²SCAN is typically 0 to 15% below the measured edge of absorption, by our tests."], "caution": "Some of these results are doubtful; see the notes after them.", "values": {"conductivity_W_per_m_K": null}, "structure": {"cell": {"a": 8.397}, "sites": [["Li", "24g", 0.121, 0.121, 0.3938], ["Nb", "8c", 0.3594, 0.3594, 0.3594], ["O", "8c", 0.1134, 0.1134, 0.1134], ["O", "24g", 0.1229, 0.1229, 0.6373]], "relaxed_in": "r²SCAN", "starting_structure": "a measured one from the Crystallography Open Database"}, "ground_state": {"method": "r²SCAN", "program": "dft", "energy_above_hull_meV_per_atom": 0, "magnetic_order": "none"}, "notes_on_the_results": {"notes": ["The conductivity isn't settled, since at 600 K the calculated widths of its phonons are on average 10.4% of their frequencies, and we trust this perturbation theory only up to 8%. Without four-phonon scattering, whose calculated rates are unsure once they are so high, the mean width would be 5.2%. The fitted force constants give no imaginary phonon.", "The mesh of phonons is too coarse for it. The solution itself came to 2.19 W/(m K), as a mean over directions. That and the figures below may be far off, and count as no values. In our tests, crystals that were too anharmonic mostly came out at 0.4 to 0.9 times their measured conductivities, but CuI at 4 times. The force constants were fitted to the forces in 44 randomly displaced supercells, with Born charges found by perturbation theory with r²SCAN.", "The heat capacity is 4.13 MJ/(m³ K). In displacements as large as classical thermal motion's, the cubic forces are 23% of the harmonic ones. The strongest bonds set that figure, which says little of a loosely held atom. Over all the modes, most of which carry little heat, the phonons' widths are on average 10.4% of their frequencies, and would be 5.2% without four-phonon scattering. Four-phonon collisions make 10% of the scattering of those that carry the heat.", "Half of the heat is carried by phonons below 73 cm⁻¹, and nine tenths below 137, in a spectrum that reaches 833 and whose widest gap runs from 590 to 665. Half is carried by free paths of over 8.5 nm, in modes that hold 0.32% of the heat capacity. Half is carried by phonons that are faster than 4.0 km/s, and half by those that live longer than 1.9 ps. These medians follow whichever modes still carry the heat, so more scattering can raise them.", "By frequency, in steps of 50 cm⁻¹ from zero, the shares of the heat are 4, 74, 12, 1, 2, 1 and 1%, with 5% above 350. By branch, counted from the lowest at each wavevector, the first 6 carry 18, 48, 18, 1, 3 and 1%, and the other 90 together 12%.", "These are the 8 modes with the largest shares of the heat on this mesh of 125 wavevectors, each with its number of equivalent wavevectors, its frequency, speed and lifetime, and their joint share: branch 2 at q = (1/5, 1/5, 0), ×12, 52 cm⁻¹, 4.4 km/s, 7.3 ps, 28.0%; branch 3 at q = (1/5, 1/5, 0), ×12, 77 cm⁻¹, 6.3 km/s, 1.9 ps, 14.5%; branch 2 at q = (2/5, 1/5, 1/5), ×24, 77 cm⁻¹, 3.5 km/s, 2.0 ps, 7.5%; branch 1 at q = (2/5, 0, 0), ×6, 71 cm⁻¹, 4.0 km/s, 4.2 ps, 5.5%; branch 2 at q = (2/5, 0, 0), ×6, 71 cm⁻¹, 4.0 km/s, 4.2 ps, 5.5%; branch 1 at q = (1/5, 1/5, 0), ×12, 34 cm⁻¹, 3.0 km/s, 2.5 ps, 4.3%; branch 1 at q = (2/5, 1/5, 1/5), ×24, 67 cm⁻¹, 3.4 km/s, 1.0 ps, 3.4%; branch 2 at q = (3/5, 1/5, 0), ×24, 103 cm⁻¹, 2.6 km/s, 1.8 ps, 3.0%. The modes nearest Γ also stand for the longer waves that the mesh misses, so their shares, and those of the lowest frequencies, depend on the mesh.", "It would be 8% higher without four-phonon scattering, 5% higher with one isotope of each element, and the same by relaxation times. Tunnelling between modes gives 44% of it, or 0.96 W/(m K), which is left out of the shares of the heat above. Tunnelling isn't calculated again for any figure in grains, with one isotope or without four-phonon scattering. Our own correction for the longest sound waves, which phono3py's mesh samples poorly, gives 14% of the conductivity. In grains of 100 nm, whose walls scatter every phonon, it is 2.01 W/(m K), or 92% as much.", "At 600 K its phonons are strongly damped. Heat then also shifts their frequencies, which is left out, and can change the value by a third or more.", "A separate calculation of its harmonic spectrum, by frozen waves, found no imaginary mode at its own wavevectors."]}, "run_times": {"this_property": ["Drawing of randomly displaced supercells: 3 s on 4 vCPUs (Intel Xeon).", "r²SCAN single point, 44 runs: from 7 s (96 atoms, 4 k-points) to 60 s (160 atoms, 2×2×2 k-mesh) on 16 vCPUs, summing to 13 min.", "r²SCAN single point, 4 runs: from 48 s (96 atoms, 2 k-points) to 59 s (128 atoms, 1 k-point) on 4 vCPUs (Intel Xeon), summing to 3.5 min.", "r²SCAN DFPT permittivity and Born charges with their ground state (32 atoms, 32 k-points): 29 s on 16 vCPUs (AMD EPYC).", "phono3py and FourPhonon, phonon Boltzmann transport with three-phonon scattering and randomly sampled four-phonon processes, after a fit of force constants to given forces (32 atoms, 125 three-phonon q-points): 96 s on 16 vCPUs (Intel Xeon).", "Together these used 4.2 vCPU-hours."]}}